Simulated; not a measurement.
{"formula": "InAlWO6", "space_group": "P-31c", "property": "orbital make-up of the electronic states", "method": {"name": "r²SCAN, with Löwdin's projections of the states", "program": "our DFT code", "known_error": "In our tests on 61 crystals, our DFT code and VASP agreed within 0.05 eV on a centre and 1 point on a share nine times in ten, but another choice of orbitals often changes a share by 10 to 60% of itself, and typically moves a centre by 0.1 eV, or by 0.3 for an early metal's d and 0.7 for a metal's p."}, "notes": ["Our DFT code projects the states on free atoms' orbitals, made orthogonal by Löwdin's method, and our own script averages over energy, so counts and shares are approximate.", "A shell's centre is the mean energy of the middle 80% of its filled states, over all its element's atoms, and its marks are the means around their 10% and 90% points. Its count includes its share of the bonds, so a formally empty shell has one too.", "What a shell has below the lowest energy that is counted, as in the 2s bands of N, O and F, is left out, so its count can be short.", "Energies are from the valence-band top, and states are counted down to −12 eV, or −17 for In 5s. A shell may have gaps between its marks, so its centre is a mean and needn't be a level. Weight in a distant band can pull a mark far out, and the centre too.", "The shares of the highest filled and the lowest empty state are means over any states that are degenerate with them. Those within 0.3 eV can differ, since a flatter band nearby can outweigh that state.", "The rest of the states lies in shells that aren't named, such as most elements' outer s, or in no orbital, as between the atoms. Most metals' empty p shells aren't projected on, so their neighbours' counts and shares take in part of that weight.", "These states are calculated without spin–orbit coupling, which would split In 5p and W 5d.", "The remaining notes are on the crystal's structure and ground state.", "In a wide-gap oxide of Ti, V, Nb, Ta, Mo or W, the gap in r²SCAN is typically 0 to 15% below the measured edge of absorption, by our tests."], "structure": {"cell": {"a": 4.982, "c": 9.185}, "sites": [["In", "2b", 0, 0, 0], ["Al", "2c", "1/3", "2/3", 0.25], ["W", "2d", "2/3", "1/3", 0.25], ["O", "12i", 0.0027, 0.36, 0.1375]], "relaxed_in": "r²SCAN", "starting_structure": "a calculated one from the Alexandria database"}, "values": {"filled_shells": {"In 5s": {"electrons_per_atom": 0.5, "centre_eV": -5.09, "lower_mark_eV": -6.3, "upper_mark_eV": -2.4}, "In 5p": {"electrons_per_atom": 0.7, "centre_eV": -3.58, "lower_mark_eV": -5.5, "upper_mark_eV": -1.5}, "Al 3p": {"electrons_per_atom": 0.6, "centre_eV": -3.78, "lower_mark_eV": -5.4, "upper_mark_eV": -1.5}, "W 5d": {"electrons_per_atom": 3.0, "centre_eV": -4.24, "lower_mark_eV": -5.9, "upper_mark_eV": -1.8}, "O 2p": {"electrons_per_atom": 4.9, "centre_eV": -2.35, "lower_mark_eV": -5.2, "upper_mark_eV": -0.4}}, "shares_within_0.3_eV_of_the_valence_band_top_percent": {"O 2p": 97, "W 5d": 1, "the rest": 2}, "shares_within_0.3_eV_of_the_conduction_band_bottom_percent": {"W 5d": 57, "O 2p": 18, "In 5s": 16, "In 5p": 3, "Al 3p": 1, "the rest": 5}, "shares_of_the_highest_filled_state_percent": {"O 2p": 98, "the rest": 1}, "shares_of_the_lowest_empty_state_percent": {"W 5d": 54, "In 5s": 21, "O 2p": 15, "In 5p": 3, "Al 3p": 1, "the rest": 5}}, "ground_state": {"method": "r²SCAN", "program": "our DFT code", "energy_above_hull_meV_per_atom": 12, "magnetic_order": "none"}, "run_times": {"this_property": ["Our DFT code, r²SCAN single point with density of states (18 atoms, 108 k-points, 1,014-point k-mesh for the density of states): 12 s on 16 vCPUs (AMD EPYC)."]}}